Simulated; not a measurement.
{"material": "amorphous B₆₈C₃₂ at 1.972 g/cm³", "family": "covalent amorphous films", "design": {"base": "B", "second": "C", "second_percent": 32, "third": null, "third_percent": 0, "fourth": null, "fourth_percent": 0, "packing": 72}, "nominal_atomic_percent": {"B": 68.0, "C": 32.0}, "method": "Learned potentials (NEPs) cooled 6 melts of about 100 atoms (starting temperature 2600 to 3000 K) at 6.2 to 25 K/ps, at the design's density. Of several coolings of each, the amorphous one of lowest energy was annealed by the learned potential PET-MAD. The amorphous ones were 6 from NEP89. r²SCAN+rVV10 then relaxed each glass's atoms at 0 K. Springs hindered gas molecules from forming while it was hot, and where there is Si they also hinder any O from bonding to C or H. The density is an input. So fast a quench leaves far more dangling bonds than a real film has, and the composition may really crystallise or unmix. VASP then calculated the cells in r²SCAN+rVV10 at one k-point, without spin. A cell counts as relaxed if no force is over 0.15 eV/Å. A learned potential proposes how the ions follow a strain or a field, and directions in which it slides are pinned. That can leave one cell's modulus a fifth too high. The moduli are Voigt's averages, an upper bound. Neighbours are counted within 0.4 Å of the sum of their covalent radii but not across four-membered rings, and their means are over the atoms other than hydrogen. The mean bond length averages each kind of bond's median, and leaves out bonds to hydrogen. The formation energy is from the elements' crystals and molecules, whose runs had their own cutoff and k-meshes, with no correction. The electrons' responses are plain r²SCAN's. The spectrum is of independent electrons on a finer mesh, with the empty bands raised by HSE06's shift. The index is at 633 nm, from ε∞ in a finite field, with that spectrum's dispersion. A defect's absorption can pull a cell's index below √ε∞.", "check_against_measurements": {"summary": "Against measurements on deposited films, at their measured densities, this method's mean error, and its root-mean-square error in a change, were: Young's modulus 15% high and 31% (9 cases, and 4 with no value); index 31% high and 76% (10 cases, and 7 with no value); dielectric constant κ 4% low and 23% (13 cases, and 1 with no value). Over amorphous materials of all sorts, they were 1% high and 2% for 50 bond lengths, and 1% high and 13% for 53 coordination numbers. The index did no better than predicting no change. No formation energy or thermal conductivity was compared.", "properties": {"Young's modulus": {"bar": "missed, with an error in a change of 31%, against a bar of 22% and 143% for predicting no change", "least_change_taken_as_resolved": "37%"}, "dielectric constant κ": {"bar": "missed, with an error in a change of 23%, against a bar of 15% and 40% for predicting no change", "least_change_taken_as_resolved": "27%"}, "mean bond length": {"bar": "missed, with an error in a change of 2.7% among films, against a bar of 2% and 22% for predicting no change", "least_change_taken_as_resolved": "4%"}, "mean coordination number": {"bar": "missed, with an error in a change of 13% (15% among films), against a bar of 10% and 69% for predicting no change", "least_change_taken_as_resolved": "17%"}}, "failed": {"refractive index": "an error in a change of 76%, against a bar of 3.5% and 18% for predicting no change"}}, "density_g_per_cm3": {"mean": 1.972, "standard_error": 0.0, "cells": 6}, "youngs_modulus_gpa": {"mean": 223.872, "standard_error": 9.281, "cells": 5}, "mean_coordination": {"mean": 4.35, "standard_error": 0.076, "cells": 6}, "mean_bond_length_angstrom": {"mean": 1.688, "standard_error": 0.006, "cells": 6}, "formation_energy_ev_per_atom": {"mean": 0.362, "standard_error": 0.013, "cells": 6}, "pressure_gpa": {"mean": -5.287, "standard_error": 0.901, "cells": 6}, "reuss_lower_bound_on_youngs_modulus_gpa": 208.43, "neighbours": {"B": {"B": {"number": 3.0, "median_distance_angstrom": 1.798}, "C": {"number": 1.576, "median_distance_angstrom": 1.6}}, "C": {"B": {"number": 3.349, "median_distance_angstrom": 1.6}, "C": {"number": 0.521, "median_distance_angstrom": 1.466}}}, "notes_on_the_results": {"remarks": ["Cell 1 gave no response to a field. Its gap in r²SCAN is under 0.25 eV, which is too narrow for a finite field.", "Cell 2 gave no response to a field. Its Born charges missed their sum rule by over 0.1 e an atom, as a stalled run's can, and it is left out.", "Cell 3 gave no response to a field. The electrons didn't reach self-consistency.", "Cell 4 gave no elastic constants. The learned potential, which proposes the ions' moves, kept sliding into other minima.", "Cell 4 gave no response to a field. Its ε∞ was very uneven or far too large, as a level in the gap can make it, and is left out.", "HSE06's highest filled and lowest empty levels at Γ, which may be a defect's, lie 0.43, 0.75, 0.58, 0.61 eV apart in the cells. It puts the six levels on each side of the gap 0.51 eV further apart, on average, than r²SCAN does."]}, "run_times": ["melt and quenches on learned NEPs in LAMMPS, and an anneal on PET-MAD-S 1.6, 6 runs (100 atoms): 4,800 to 5,714 s each on 4 vCPUs (AMD EPYC).", "r²SCAN+rVV10 relaxation in VASP, 6 runs (100 atoms): 348 to 1,234 s each on 16 vCPUs (AMD EPYC, Intel Xeon).", "r²SCAN response to a field in VASP, with no result, 2 runs: 40 to 2,591 s each on 16 vCPUs (AMD EPYC, Intel Xeon).", "r²SCAN+rVV10 elastic constants in VASP, 5 runs (100 atoms): 607 to 1,319 s each on 16 vCPUs (AMD EPYC, Intel Xeon).", "HSE06 levels in VASP, 4 runs (100 atoms): 48 to 75 s each on 16 vCPUs (AMD EPYC, Intel Xeon).", "r²SCAN optical spectrum in VASP, 4 runs (100 atoms): 178 to 527 s each on 16 vCPUs (AMD EPYC, Intel Xeon).", "r²SCAN response to a field in VASP, 2 runs (100 atoms): 944 to 1,888 s each on 16 vCPUs (AMD EPYC).", "a step, with no result, 2 runs: 346 to 5,415 s each on 16 vCPUs (AMD EPYC).", "r²SCAN+rVV10 elastic constants in VASP, with no result: 329 s on 16 vCPUs (AMD EPYC)."]}